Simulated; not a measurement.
{"formula": "YbRe3O12", "space_group": "P6_3/m", "property": "vacancy", "of": {"defect": "O vacancy", "charge": 0}, "method": {"name": "r²SCAN supercell, relaxed in a fixed cell", "program": "dft", "known_error": "In 25 pure metals the vacancy's energy was 0.3 eV from the measured one on average and up to 1.1 eV off, and O's in twelve oxides 0.8 eV and up to 1.9; no alloy or metallic compound was checked, and of magnetic compounds only two oxides, whose O vacancies were 0.3 and 0.9 eV too high."}, "notes": ["Only the neutral defect was calculated, though in a crystal with a gap a charged one may cost less.", "An element's sites are numbered in the order in which the structure lists them.", "The values leave out spin–orbit coupling.", "The remaining notes are on the crystal's structure and ground state.", "r²SCAN binds trivalent Yb too weakly, by about 0.6 eV for each Yb atom beyond its usual error, and divalent YbCl₂ by 0.4, in our tests against measurement. It also puts Yb's filled 4f levels too high, which narrows the gap of a compound of divalent Yb or closes it.", "Beside the open 4f shell of trivalent Ce, Eu or Yb, the gap in r²SCAN usually opens at the 4f levels, and was 4 to 8 times too narrow in our tests on five oxides.", "With spin–orbit coupling a gap in r²SCAN is usually too narrow, so it needn't be nearer the real one than the gap without.", "r²SCAN can choose the wrong magnetic order, or give one to a crystal that really has none."], "caution": "The crystal's structure or ground state is in some doubt; see the notes after the results.", "structure": {"cell": {"a": 9.995, "c": 6.041}, "sites": [["Yb", "2c", "1/3", "2/3", 0.25], ["Re", "6h", 0.3969, 0.0922, 0.25], ["O", "6h", 0.1073, 0.4008, 0.25], ["O", "6h", 0.2754, 0.165, 0.25], ["O", "12i", 0.1576, 0.6427, 0.5169]], "relaxed_in": "r²SCAN", "starting_structure": "a calculated one from the Materials Project"}, "values": {"formation_energy_with_its_atom_put_in_its_element_eV": null, "element_as": null, "change_of_net_moment_muB": null}, "ground_state": {"method": "r²SCAN", "program": "dft", "energy_above_hull_meV_per_atom": 0, "magnetic_order": "ferromagnetic", "kind_of_order_is_decided_in_this_method": false}, "notes_on_the_results": {"notes": ["Its energy isn't settled. Of the 93 atoms over 5.2 Å away, it moves 3 by more than the 0.5 Å that is allowed. The largest such move is O's 0.65 Å, so the supercell may be too small for it, or the crystal unstable. The electrons or holes that it frees crowd the bands of so small a supercell, which can make its energy far too high. In a supercell of 128 atoms that repeats every 11.7 Å, the calculation gave −10.32 eV for the vacancy on O3, against O₂ molecules. That is after 11.42 eV was taken off, by an estimate, for electrons or holes that crowd the bands. The cell's net moment changed by −2.00 μB. A lone vacancy's energy in this crystal may be very different, so nothing here counts as a value. A learned potential (PET-OMat) gave DFT its first guess.", "The remaining notes are on the crystal's structure and ground state.", "The magnetic order is undecided, since the lowest states are too close to rank with confidence.", "A distortion to a lower symmetry shifts atoms by up to 0.02 Å, which is averaged out in the structure that is given.", "The ground state's band edges weren't searched for again with spin–orbit coupling, so its gap with that may be too wide."]}, "run_times": {"this_property": ["The learned potential PET-OMat, relaxations of a supercell with a vacancy (127 atoms, 9 defect positions): 11 min on 16 vCPUs (AMD EPYC).", "r²SCAN relaxation in a fixed cell, 31 runs (9 k-points, spin-polarised): from 4.4 min (127 atoms, 6 steps) to 75 min (127 atoms, 51 steps) on 16 vCPUs (AMD EPYC), summing to 8.9 h.", "r²SCAN single point, 34 runs (spin-polarised): from 45 s (64 atoms, 18 k-points) to 15 min (127 atoms, 24 k-points) on 16 vCPUs (AMD EPYC), summing to 3.2 h.", "Together these used 196 vCPU-hours.", "Its runs, timed or not, include those on the perfect crystal, but not any shared ones behind its element's energy."]}}